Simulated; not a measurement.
{"formula": "Y3CuGeS7", "space_group": "P6_3", "property": "point defect", "of": {"defect": "Y on Cu's site"}, "method": {"name": "HSE06 supercell at one k-point, with the atoms held where r²SCAN left them after a search in PBEsol, and corrected for its size", "program": "VASP 6.6.1, with our DFT code for the band gap and the permittivities, and pydefect 0.10.1 for the correction"}, "notes": ["Charges from +2 to 0 were calculated, in a supercell of 48 atoms whose images lie 9.8 Å apart. There, at one mean-value k-point, away from Γ, VASP relaxed ten defect structures with PBEsol, and then, with r²SCAN, the best at each charge that the defect held. A relaxation stops, often at its first step in the second functional, once it is predicted to gain under 4 meV more in the first or 8 meV in the second, and that gain is counted. One that runs out of steps may have up to 50 meV left. The size correction (after Kumagai and Oba) uses a static permittivity of 14.6 to 16.4 by axis.", "Only the nearest neighbours are listed, so longer bonds may be left out.", "The remaining notes are on the crystal's structure and ground state.", "r²SCAN puts Cu's and Ag's filled d levels too high, so such a compound's gap is typically 0.6 to 1.1 eV too narrow, and can close."], "caution": "Some of these results are doubtful; see the notes after them.", "values": {"host_band_gap_eV": 2.86, "stable_charges": [2, 0], "further_charges_may_be_stable": true, "transition_levels": [{"charges": "+2/0", "above_valence_band_eV": 2.26, "below_conduction_band_eV": 0.6}]}, "structure": {"cell": {"a": 9.844, "c": 5.855}, "sites": [["Y", "6c", 0.1359, 0.3582, 0], ["Cu", "2a", 0, 0, 0.0673], ["Ge", "2b", "1/3", "2/3", 0.4185], ["S", "2b", "1/3", "2/3", 0.7929], ["S", "6c", 0.0987, 0.577, 0.2593], ["S", "6c", 0.1013, 0.2581, 0.5462]], "relaxed_in": "r²SCAN", "starting_structure": "a calculated one from the Materials Project"}, "ground_state": {"method": "r²SCAN", "program": "our DFT code", "energy_above_hull_meV_per_atom": 0, "magnetic_order": "none"}, "notes_on_the_results": {"notes": ["VASP then ran HSE06 on two of the defect's structures and on the perfect cell, with the atoms held. Those are the states that were stable in r²SCAN or might become so, and the hybrid hasn't tested any other charge. The valence-band top is the perfect cell's highest level, moved by r²SCAN's step from its k-point to the true top, and the gap of 2.9 eV is HSE06's by our DFT code.", "As the Fermi level rises through the gap, the defect's charge goes from +2 to 0. (+2/0) lies 2.26 eV above the valence-band top and 0.60 eV below the conduction-band bottom. It takes more than one electron at once (negative U), and there the charge +1 lies 0.43 eV higher by a hydrogen-like estimate. No negative state was found to be stable in the gap.", "Counting from the valence-band top, the study from r²SCAN's energies, in the same gap, has (+2/0) at 2.24 eV.", "At a charge of +2, it has 6 S at 2.59 to 2.77 Å and 1 Cu at 2.71 Å, where Cu had 3 S at 2.22 Å, and lies 1.1 Å off the site, and one Cu atom has moved 0.9 Å away from the defect's site. At a charge of 0, it has 6 S at 2.58 to 2.78 Å and 1 Cu at 2.72 Å, where Cu had 3 S at 2.22 Å, and lies 1.1 Å off the site, and one Cu atom has moved 0.9 Å away from the defect's site.", "No run was made at a negative charge, since the search stops where PBEsol shows no level of the defect's own for more electrons, so such a state isn't ruled out.", "HSE06 often makes so wide a gap too narrow, by a few tenths of an eV or, in the widest, by over 2 eV, so levels may lie further from one edge or both than is given, and one just inside the true gap may be missed."], "on_the_method": {"known_error": "This sort of defect wasn't checked systematically, but donors' levels deeper than 0.1 eV were 0.3 eV from measured ones on average, and anion vacancies' 0.5 eV."}}, "run_times": {"this_property": ["Our DFT code, r²SCAN single point (24 atoms, 36 k-points): 18 s on 4 vCPUs (AMD EPYC).", "Our DFT code, HSE06 single point with band energies (24 atoms, 36 k-points, bands at 3 k-points): 3.8 min on 16 vCPUs (AMD EPYC).", "Our DFT code, r²SCAN single point with band energies (24 atoms, 45 k-points, bands at 4 k-points): 28 s on 4 vCPUs (AMD EPYC).", "Our DFT code, r²SCAN DFPT Γ-point phonons, permittivity and Born charges with their ground state (24 atoms, 45 k-points, further k-points of its own for the field's response): 2.0 min on 16 vCPUs (AMD EPYC).", "pydefect, finite-size charge corrections, 8 runs: 2 to 4 s each on 4 vCPUs, summing to 20 s.", "Its runs, timed or not, include those on the perfect crystal, and the semilocal search for the defect's structures."]}}